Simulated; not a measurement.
{"formula": "Ag7NbS6", "space_group": "P1", "property": "orbital make-up of the electronic states", "method": {"name": "r²SCAN, with Löwdin's projections of the states", "program": "our DFT code", "known_error": "In our tests on 61 crystals, our DFT code and VASP agreed within 0.05 eV on a centre and 1 point on a share nine times in ten, but another choice of orbitals often changes a share by 10 to 60% of itself, and typically moves a centre by 0.1 eV, or by 0.3 for an early metal's d and 0.7 for a metal's p."}, "notes": ["Our DFT code projects the states on free atoms' orbitals, made orthogonal by Löwdin's method, and our own script averages over energy, so counts and shares are approximate.", "A shell's centre is the mean energy of the middle 80% of its filled states, over all its element's atoms, and its marks are the means around their 10% and 90% points. Its count includes its share of the bonds, so a formally empty shell has one too.", "Energies are from the valence-band top, and states are counted down to −12 eV, or −17 for Nb 4d and S 3p. A shell may have gaps between its marks, so its centre is a mean and needn't be a level. Weight in a distant band can pull a mark far out, and the centre too.", "The shares of the highest filled and the lowest empty state are means over any states that are degenerate with them. Those within 0.3 eV can differ, since a flatter band nearby can outweigh that state.", "The remaining notes are on the crystal's structure and ground state.", "r²SCAN puts Cu's and Ag's filled d levels too high, so such a compound's gap is typically 0.6 to 1.1 eV too narrow, and can close."], "caution": "Some of these results are doubtful; see the notes after them.", "values": {"filled_shells": {"Ag 4d": {"electrons_per_atom": 9.8, "centre_eV": -3.5, "lower_mark_eV": -4.8, "upper_mark_eV": -1.9}, "Nb 4d": {"electrons_per_atom": 3.9, "centre_eV": null, "lower_mark_eV": null, "upper_mark_eV": -1.5}, "S 3p": {"electrons_per_atom": 4.7, "centre_eV": -2.88, "lower_mark_eV": -5.2, "upper_mark_eV": -0.5}}, "shares_within_0.3_eV_of_the_valence_band_top_percent": {"S 3p": 60, "Ag 4d": 31, "Nb 4d": 2, "the rest": 7}, "shares_within_0.3_eV_of_the_conduction_band_bottom_percent": {"S 3p": 16, "Nb 4d": 11, "Ag 4d": 8, "the rest": 65}, "shares_of_the_highest_filled_state_percent": {"S 3p": 59, "Ag 4d": 33, "Nb 4d": 1, "the rest": 7}, "shares_of_the_lowest_empty_state_percent": {"S 3p": 13, "Ag 4d": 10, "Nb 4d": 1, "the rest": 76}}, "structure": {"cell": {"a": 7.506, "b": 7.463, "c": 7.689, "alpha": 92.14, "beta": 120.69, "gamma": 119.15}, "sites": [["Ag", "1a", 0, 0, 0], ["Ag", "1a", 0.0956, 0.7987, 0.3545], ["Ag", "1a", 0.3599, 0.872, 0.1706], ["Ag", "1a", 0.4485, 0.008, 0.8245], ["Ag", "1a", 0.5487, 0.3218, 0.4184], ["Ag", "1a", 1.0346, 0.0514, 0.6102], ["Ag", "1a", 1.0335, 0.4247, 0.7789], ["Nb", "1a", 1.0338, 0.3033, 0.3115], ["S", "1a", 0.3241, 0.4557, 0.6839], ["S", "1a", 0.271, 0.4346, 0.1799], ["S", "1a", 0.5843, 0.0396, 0.5766], ["S", "1a", 0.749, 0.3916, 0.1817], ["S", "1a", 0.7698, 0.9152, 0.1782], ["S", "1a", 1.023, 0.7718, 0.7783]], "relaxed_in": "r²SCAN", "starting_structure": "a calculated one from the Materials Project"}, "ground_state": {"method": "r²SCAN", "program": "our DFT code", "energy_above_hull_meV_per_atom": 33, "magnetic_order": "none"}, "notes_on_the_results": {"notes": ["Part of Nb 4d lies far down, among the s bands, which pull its lower mark down to −8.9 eV, and can pull its centre too, which comes out at −3.43 eV, so neither is given as a value.", "The rest of the states lies in shells that aren't named, such as most elements' outer s, or in no orbital, as between the atoms. At the conduction-band bottom it is so large that the named shells are a poor description. Most metals' empty p shells aren't projected on, so their neighbours' counts and shares take in part of that weight.", "The remaining notes are on the crystal's structure and ground state.", "The crystal's relaxation moved far from the starting structure."]}, "run_times": {"this_property": ["Our DFT code, r²SCAN single point with density of states (14 atoms, 80 k-points, 810-point k-mesh for the density of states): 3.2 min on 16 vCPUs (Intel Xeon)."]}}